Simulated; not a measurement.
{"formula": "RbFeMo2O8", "space_group": "P-3m1", "property": "the electronic and static permittivities, Born charges and optical vibrations at Γ", "method": {"name": "the dielectric response, starting from the crystal as relaxed in r²SCAN+U (U = 2.5 eV on Fe and 2.7 eV on Mo)", "program": "our DFT code", "run_in": "r²SCAN+U, with HSE06's ε∞", "as_run": ["Our DFT code calculated the vibrations at Γ and the Born charges in r²SCAN+U, from the forces and the Berry phases with atoms moved, for the relaxed crystal, in its magnetic order and averaged over that order's domains. Perturbation theory here doesn't take that functional with spin, so the electronic permittivity is HSE06's, on the same structure. In our tests HSE06's electronic permittivity was 5% below the measured one in MnO, and 7 to 25% below PBEsol+U's in four oxides."], "by_quantity": ["birefringence: HSE06, on the structure from r²SCAN+U, of the electrons alone, at long wavelengths; in size", "electronic permittivity: HSE06, on the structure from r²SCAN+U", "refractive index: HSE06, on the structure from r²SCAN+U, of the electrons alone, at long wavelengths"], "in_general": "Perturbation theory gives the electronic permittivity and, except in most magnets, the Born charges. Where it can't take the ground state's functional, another stands in. Harmonic vibrations give the ions' part. Against measurements, r²SCAN's electronic permittivity was typically 5% off (HSE06's 2%), at worst 31% high or 66% low, and the top frequency 3%. Across 120 crystals, r²SCAN's static permittivity was typically 4% off below 20, and 21% above. Our DFT code gives the electrons' response and force constants. A repeat uses VASP. Our own scripts take slopes where runs give only forces or Berry phases, impose symmetry and sum rules, find the modes, and apply Gonze and Lee's formulas."}, "notes": ["Our DFT code calculated the vibrations at Γ and the Born charges in r²SCAN+U, from the forces and the Berry phases with atoms moved, for the relaxed crystal, in its magnetic order and averaged over that order's domains. Perturbation theory here doesn't take that functional with spin, so the electronic permittivity is HSE06's, on the same structure. In our tests HSE06's electronic permittivity was 5% below the measured one in MnO, and 7 to 25% below PBEsol+U's in four oxides."], "caution": "Some of these results are doubtful; see the notes after them.", "structure": {"cell": {"a": 5.708, "c": 7.472}, "sites": [["Rb", "1a", 0, 0, 0], ["Fe", "1b", 0, 0, 0.5], ["Mo", "2d", "1/3", "2/3", 0.2673], ["O", "2d", "1/3", "2/3", 0.0368], ["O", "6i", 0.1623, 0.8377, 0.3413]], "relaxed_in": "r²SCAN+U (U = 2.5 eV on Fe and 2.7 eV on Mo)", "starting_structure": "a calculated one from the Materials Project"}, "values": {"electronic_permittivity": "3.24 (in HSE06, on the structure from r²SCAN+U)", "static_permittivity": 8.4, "refractive_index": "1.799 (in HSE06, on the structure from r²SCAN+U)", "birefringence": "0.106 (in HSE06, on the structure from r²SCAN+U)", "lowest_optical_vibration_at_Γ_in_cm⁻¹": "-29 (in r²SCAN+U)", "highest_vibration_at_Γ_without_the_longitudinal_shift_in_cm⁻¹": "984 (in r²SCAN+U)", "highest_vibration_at_Γ_with_the_longitudinal_shift_in_cm⁻¹": 984}, "notes_on_the_results": {"notes": ["Electronic permittivity ε∞, with the ions held: 3.36 in the plane of a and b and 2.98 along c, with a mean of 3.24. Well below the gap and above the vibrations, the mean gives a refractive index of 1.799, and the birefringence is 0.106, with the lower index for a field along c.", "Born charges in e, as means over directions: Rb +1.27, Fe +5.23 (principal values +4.18, +5.75 and +5.75), Mo +4.30 (principal values +3.76, +4.57 and +4.57), O1 −1.32 (principal values −2.66, −0.66 and −0.66), O2 −2.08 (principal values −4.56, −0.84 and −0.83).", "Static permittivity, with the ions free and the cell held: 9.81 in the plane of a and b and 5.55 along c, with a mean of 8.39. Of the 5.15 that the ions add to the mean, 2.54 comes from the vibration at 233 cm⁻¹ (kinetic energy 74% Fe and 23% O) and 0.89 from that at 800 cm⁻¹ (80% O and 20% Mo). No mean frequency of the polar vibrations is given, since the lowest vibration came out imaginary.", "Optical vibrations at Γ, without the longitudinal shift, run from 29i to 984 cm⁻¹, and number 33. The lowest one's kinetic energy is 100% O, and the highest one's 99% O. With the field that a long polar wave brings, the polar vibrations reach 972 cm⁻¹ at most, so the highest frequency is still the 984 of one that isn't polar.", "The lowest frequency is too near zero to tell whether the crystal would distort, since for such a vibration a real one under 32 cm⁻¹ can't be told from an imaginary one.", "By site, the lowest vibration's kinetic energy is 100% O2.", "For comparison, the crystal was relaxed again and calculated wholly in PBEsol, with a U of 3.5 eV on Fe and 4.38 eV on Mo. Its volume there is 0.1% smaller. That gives a mean electronic permittivity of 3.72 and a static one of 9.65, with the lowest vibration at 16 cm⁻¹."], "on_the_method": {"caveats": ["No mean frequency of the polar vibrations is given, since the lowest vibration came out imaginary.", "The lowest frequency is too near zero to tell whether the crystal would distort, since for such a vibration a real one under 32 cm⁻¹ can't be told from an imaginary one."]}}, "run_times": {"this_calculation": ["Our DFT code, r²SCAN+U finite-difference Γ-point phonons with their ground state (24 atoms, 45 k-points, spin-polarised): 35 min on 16 vCPUs (AMD EPYC).", "Our DFT code, r²SCAN+U single point with Berry-phase polarisation, 23 runs (24 atoms, 5×5×5 k-mesh, spin-polarised): 2.0 to 6.8 min each on 16 vCPUs, summing to 83 min.", "Our DFT code, HSE06 single point (24 atoms, 12 k-points, spin-polarised): 36 s on 16 vCPUs (AMD EPYC).", "Our DFT code, HSE06 DFPT permittivity and Born charges with their ground state (24 atoms, 12 k-points, spin-polarised): 25 min on 32 vCPUs (Intel Xeon).", "Our DFT code, PBEsol+U single point (24 atoms, 24 k-points, spin-polarised): 18 s on 4 vCPUs (AMD EPYC).", "Our DFT code, PBEsol+U single point (24 atoms, 108 k-points, spin-polarised): 10 s on 16 vCPUs (AMD EPYC).", "Our DFT code, PBEsol+U relaxation (24 atoms, 24 k-points, spin-polarised, 5 steps): 8 s on 16 vCPUs (AMD EPYC).", "Our DFT code, PBEsol+U single point with band energies, 2 runs (24 atoms, 108 k-points, spin-polarised): 22 s (bands at 75 k-points) and 27 s (bands at 41 k-points) on 16 vCPUs (AMD EPYC).", "Our DFT code, PBEsol+U DFPT Γ-point phonons, permittivity and Born charges with their ground state (24 atoms, 45 k-points, 96-point k-mesh for the field's response in a reduced basis, spin-polarised): 23 min on 16 vCPUs (AMD EPYC).", "Together these used 51 vCPU-hours."]}}